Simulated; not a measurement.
{"material": "amorphous SiO₂/largely crystalline HfO₂ with an oxide layer of 50% Dy and 50% Zr, at 3.6×10¹⁴ cations/cm²", "family": "thinner and thicker dipole layers between amorphous silica and largely crystalline hafnia", "design": {"dopant": "Dy", "codopant": "Zr", "share": 50, "cations": 4}, "added_cations_1e14_per_cm2": {"Dy": 1.81, "Zr": 1.81}, "method": "Learned potentials made this structure. NEP89 quenched the two films, and PET-MAD relaxed them, and then, with every mass set to 25 u, melted the middle of the stack at 5000 K, held it at 3200 K for 4.5 ps, cooled it to 1400 K in 9 ps and then to 100 K, and relaxed it. r²SCAN in our DFT code at 500 eV (PAW, Γ point, dipole correction) then relaxed it for up to 12 steps, towards 0.12 eV/Å. Atoms tagged 0 stayed where the potentials put them, and those tagged 2 moved as one body. The undoped stacks' and crystalline oxides' values were calculated beforehand in our DFT code, with the same PAW files. A threshold shift is the vacuum step of a blank, which is the same stack with a layer of HfO₂, less this stack's. The learned potential is poor for open 4f shells, so it melted Y in place of Dy, and only the DFT relaxation tells the two apart. There Dy is trivalent, with its 4f electrons held in the core, so their levels are left out of the gap. The blank's layer has as many cations as this one. What HSE06 adds to the blank is taken from a blank with eight. No cell was tested for whether bonds still join the silica to the hafnia.", "check_against_measurements": "At this dose the method failed its check. With La, Al and Y, mean shifts from the blank were 0.165 V off, where predicting no shift gives 0.166, though the three came out in the measured order. From the stack with no layer, which wasn't the check's zero, they were 0.05 V off. The measured values were interpolated or scaled from other doses, and the other elements and quantities are unchecked at this one. Measured with Dy alone, in other stacks: about −0.25 V from a 1 nm cap, of which an unknown share reached the interface (Van Elshocht et al., Journal of Vacuum Science and Technology B 27, 209, 2009). No measured shift was compared for Zr.", "limits": "There is no silicon channel, gate metal or fixed charge, and the layer was put at the interface by hand. The potentials have no explicit long-range electrostatics. PET-MAD's energies favour large dipoles more than r²SCAN's do, so it probably exaggerates differences between layers. The slab's free faces can set its gap. The melt's height is fixed by an assumed volume for each oxide, which the added thickness mostly repeats.", "note": "This is one small glass. Its step scatters from glass to glass by 0.6 to 1.2 V, depending on the layer, so only the mean of many is a prediction. A state's shares are as our DFT code divides it among the atoms, and another division would give other shares.", "caution": "Some of these results are doubtful; see the notes after them.", "zero_of_the_shifts": "The blank only adds HfO₂ to HfO₂, which should shift nothing, yet its vacuum step lies 0.21 ± 0.05 V from that of the stack with no layer, for an unknown cause. So the zero of these shifts is unsure by about that much, and those from the blank were mostly more negative than the measured ones. This layer's mean shift is negative from the blank and positive from the stack with no layer, so the calculation doesn't show which way it moves a threshold.", "threshold_shift_of_all_cells_V": {"mean": -0.064, "standard_error": 0.065, "cells": 128, "mean_from_the_stack_with_no_layer": 0.15}, "r2SCAN": {"vacuum_step_hafnia_less_silica_eV": -1.337, "slab_gap_eV": 4.152, "highest_filled_state_shares": {"O": 0.95, "Si": 0.03, "Hf": 0.0, "Zr": 0.01, "Dy": 0.01}, "lowest_empty_state_shares": {"O": 0.43, "Si": 0.01, "Hf": 0.54, "Zr": 0.01, "Dy": 0.01}, "threshold_shift_V": 0.652, "largest_force_left_eV_per_angstrom": 0.117, "dopants": {"Dy": {"effective_coordination_number": 4.75, "oxygen_bond_angstrom": 2.229, "share_of_its_oxygens_on_Si": 0.7, "share_of_its_oxygens_on_Hf": 0.5}, "Zr": {"effective_coordination_number": 4.76, "oxygen_bond_angstrom": 2.071, "share_of_its_oxygens_on_Si": 0.82, "share_of_its_oxygens_on_Hf": 0.64}}, "Si_O_Si_bridges": 39, "oxygens_on_one_Si": 18, "O_O_bonds": 0}, "structure_from_the_learned_potentials": {"cell_angstrom": [10.5, 10.5, 28.0], "elements": "O O O Si O Si Si Si O O O O O O Si O Si Si O O O O O O Si O Si O O Si Si Si O Si O O O Si Si O O O O O O O O Si O O O Si O Si O O O O O O Si O Si O Si O Si O Si O Si O O O O O O O Hf O O O O O O Hf Hf Hf O Hf O Hf O O Hf O O O O O O O O O O Hf O O Hf O O O O Hf O Hf Hf O O O O Hf O Hf O O Hf O O O Hf Hf O O Hf Hf Hf Hf O Hf Hf O O Hf O O O O Zr Zr O O Dy O Dy", "tags": "10100011111111100111100011000101010111110011101110101110000000100111000011211211212212221111122212121121122211221111222221211221111121222221222111111111111", "positions_angstrom": [[3.765, 6.468, 10.318], [4.009, 0.845, 5.782], [1.484, 1.299, 11.419], [4.506, 9.771, 5.897], [3.148, 3.468, 6.25], [2.521, 4.906, 6.846], [3.59, 6.817, 11.862], [9.336, 2.966, 9.254], [4.397, 8.08, 12.381], [7.635, 4.861, 16.941], [7.279, 7.679, 12.242], [6.088, 0.832, 19.137], [1.573, 3.71, 12.31], [1.208, 7.664, 15.06], [3.361, 1.542, 14.374], [4.399, 2.02, 8.142], [7.486, 9.611, 6.088], [4.513, 2.966, 9.5], [4.281, 5.659, 12.834], [3.691, 10.494, 10.995], [8.367, 4.422, 19.17], [7.993, 0.663, 5.947], [10.472, 0.589, 6.332], [8.596, 8.468, 5.674], [5.294, 0.366, 10.931], [6.767, 4.42, 12.126], [9.773, 7.464, 6.23], [3.448, 8.718, 5.186], [9.188, 4.302, 8.36], [2.391, 0.079, 11.911], [3.411, 1.947, 6.845], [8.251, 4.397, 11.554], [0.634, 7.739, 5.341], [1.602, 2.85, 10.92], [2.069, 1.305, 7.503], [1.471, 9.294, 12.152], [9.959, 7.609, 12.294], [1.408, 6.31, 15.849], [7.683, 4.602, 15.304], [8.282, 3.154, 10.454], [2.666, 6.396, 6.138], [0.243, 10.16, 8.727], [8.882, 8.418, 10.072], [3.017, 3.148, 10.155], [7.028, 3.25, 14.803], [9.349, 5.873, 6.157], [5.874, 9.908, 9.771], [0.919, 7.855, 11.68], [0.9, 7.919, 10.059], [8.902, 1.745, 8.226], [5.365, 2.006, 10.515], [9.834, 4.478, 6.871], [5.306, 4.453, 9.386], [8.61, 7.408, 11.376], [0.349, 2.967, 9.879], [1.863, 9.152, 7.026], [10.144, 7.732, 7.807], [6.03, 9.548, 5.316], [9.42, 3.087, 6.066], [0.948, 4.583, 7.02], [9.185, 1.55, 6.625], [3.348, 5.159, 8.203], [4.603, 5.935, 9.07], [7.209, 9.273, 7.651], [2.166, 7.961, 5.912], [6.081, 0.385, 12.306], [10.24, 8.618, 9.153], [9.285, 3.801, 12.692], [1.078, 0.036, 7.387], [4.611, 9.432, 7.495], [5.838, 8.989, 8.449], [5.655, 7.423, 8.838], [1.464, 5.056, 14.789], [0.528, 4.352, 19.161], [1.703, 4.338, 22.762], [0.356, 5.872, 17.058], [8.187, 7.577, 18.423], [4.142, 0.829, 22.812], [10.017, 1.001, 16.792], [5.771, 2.495, 17.227], [1.738, 2.592, 20.805], [2.103, 2.524, 14.632], [1.702, 0.838, 22.758], [6.954, 7.833, 22.762], [0.535, 0.9, 19.065], [5.579, 4.332, 21.288], [0.331, 4.335, 21.286], [8.248, 6.082, 22.386], [2.71, 6.553, 16.915], [7.096, 2.707, 18.736], [8.721, 10.26, 17.651], [1.678, 6.004, 18.679], [9.355, 4.382, 15.364], [4.144, 4.331, 22.812], [5.579, 0.831, 21.289], [9.392, 0.834, 22.814], [3.328, 9.191, 17.427], [1.74, 9.583, 20.804], [3.132, 0.759, 18.973], [9.395, 4.333, 22.812], [4.768, 7.956, 15.117], [4.166, 4.533, 15.414], [9.711, 2.586, 20.996], [5.928, 9.579, 17.177], [4.273, 2.533, 13.46], [8.246, 9.581, 22.388], [9.716, 9.586, 20.998], [4.463, 2.581, 20.999], [7.32, 9.356, 18.64], [3.322, 2.46, 17.237], [6.989, 6.084, 20.803], [9.714, 6.084, 20.993], [0.998, 7.893, 19.098], [4.521, 4.142, 17.31], [5.445, 6.015, 17.342], [9.603, 4.204, 17.554], [8.245, 2.583, 22.389], [4.464, 9.58, 20.996], [6.99, 9.578, 20.805], [6.954, 4.335, 22.759], [1.704, 7.832, 22.756], [4.604, 0.802, 17.55], [1.74, 6.08, 20.8], [3.115, 4.286, 13.836], [3.025, 4.471, 18.69], [4.464, 6.081, 20.996], [0.328, 0.837, 21.289], [5.757, 4.244, 19.158], [1.102, 10.216, 16.698], [8.662, 2.384, 17.568], [1.725, 9.765, 18.623], [1.934, 2.581, 18.656], [9.396, 7.831, 22.809], [0.6, 2.789, 17.126], [0.331, 7.832, 21.284], [5.582, 7.83, 21.289], [2.995, 6.08, 22.384], [2.994, 2.583, 22.387], [4.144, 7.83, 22.813], [7.045, 6.004, 18.674], [2.996, 9.58, 22.386], [6.988, 2.582, 20.806], [6.951, 0.832, 22.759], [4.809, 7.867, 17.127], [2.808, 0.271, 13.49], [7.096, 5.94, 14.604], [8.67, 5.836, 10.914], [4.03, 0.655, 15.539], [5.854, 7.082, 13.543], [0.067, 3.277, 14.123], [5.7, 7.811, 19.138], [9.91, 1.578, 14.866], [6.422, 2.459, 12.934], [1.999, 6.758, 12.175], [2.578, 9.244, 15.222]]}, "structure_after_r2SCAN": {"cell_angstrom": [10.5, 10.5, 28.0], "elements": "O O O Si O Si Si Si O O O O O O Si O Si Si O O O O O O Si O Si O O Si Si Si O Si O O O Si Si O O O O O O O O Si O O O Si O Si O O O O O O Si O Si O Si O Si O Si O Si O O O O O O O Hf O O O O O O Hf Hf Hf O Hf O Hf O O Hf O O O O O O O O O O Hf O O Hf O O O O Hf O Hf Hf O O O O Hf O Hf O O Hf O O O Hf Hf O O Hf Hf Hf Hf O Hf Hf O O Hf O O O O Zr Zr O O Dy O Dy", "tags": "10100011111111100111100011000101010111110011101110101110000000100111000011211211212212221111122212121121122211221111222221211221111121222221222111111111111", "positions_angstrom": [[3.796, 6.455, 10.301], [4.009, 0.845, 5.782], [1.517, 1.396, 11.441], [4.506, 9.771, 5.897], [3.148, 3.468, 6.25], [2.521, 4.906, 6.846], [3.689, 6.912, 11.816], [9.372, 2.966, 9.25], [4.506, 8.195, 12.266], [7.775, 5.06, 16.863], [7.383, 7.8, 12.221], [6.254, 1.036, 19.072], [1.653, 3.834, 12.265], [1.353, 7.81, 14.934], [3.493, 1.678, 14.316], [4.399, 2.02, 8.142], [7.486, 9.611, 6.088], [4.562, 2.979, 9.477], [4.413, 5.803, 12.807], [3.728, 10.598, 10.962], [8.536, 4.643, 19.086], [7.993, 0.663, 5.947], [10.472, 0.589, 6.332], [8.596, 8.468, 5.674], [5.346, 0.41, 10.911], [6.819, 4.462, 12.062], [9.773, 7.464, 6.23], [3.448, 8.718, 5.186], [9.188, 4.302, 8.36], [2.443, 0.181, 11.896], [3.411, 1.947, 6.845], [8.311, 4.457, 11.518], [0.634, 7.739, 5.341], [1.657, 2.93, 10.899], [2.069, 1.305, 7.503], [1.531, 9.39, 12.131], [10.048, 7.648, 12.28], [1.561, 6.485, 15.764], [7.814, 4.773, 15.227], [8.346, 3.167, 10.467], [2.666, 6.396, 6.138], [0.243, 10.16, 8.727], [8.939, 8.457, 10.066], [3.08, 3.182, 10.147], [7.173, 3.4, 14.76], [9.349, 5.873, 6.157], [5.894, 9.913, 9.767], [1.004, 7.935, 11.675], [0.965, 7.956, 10.048], [8.902, 1.745, 8.226], [5.449, 2.036, 10.472], [9.834, 4.478, 6.871], [5.347, 4.461, 9.327], [8.698, 7.462, 11.364], [0.402, 3.013, 9.849], [1.863, 9.152, 7.026], [10.144, 7.732, 7.807], [6.03, 9.548, 5.316], [9.42, 3.087, 6.066], [0.948, 4.583, 7.02], [9.185, 1.55, 6.625], [3.348, 5.159, 8.203], [4.628, 5.934, 9.048], [7.209, 9.273, 7.651], [2.166, 7.961, 5.912], [6.116, 0.434, 12.297], [10.28, 8.623, 9.146], [9.356, 3.9, 12.658], [1.078, 0.036, 7.387], [4.611, 9.432, 7.495], [5.838, 8.989, 8.449], [5.655, 7.423, 8.838], [1.627, 5.198, 14.746], [0.693, 4.568, 19.088], [1.9, 4.551, 22.695], [0.513, 6.075, 16.98], [8.334, 7.795, 18.328], [4.339, 1.042, 22.745], [10.174, 1.2, 16.739], [5.937, 2.692, 17.171], [1.935, 2.804, 20.739], [2.248, 2.666, 14.583], [1.899, 1.051, 22.692], [7.151, 8.045, 22.696], [0.707, 1.117, 19.001], [5.776, 4.545, 21.222], [0.528, 4.547, 21.22], [8.444, 6.294, 22.32], [2.858, 6.766, 16.823], [7.267, 2.917, 18.667], [8.864, 10.488, 17.616], [1.836, 6.215, 18.603], [9.491, 4.59, 15.285], [4.341, 4.544, 22.746], [5.776, 1.043, 21.223], [9.589, 1.047, 22.748], [3.476, 9.379, 17.39], [1.937, 9.795, 20.738], [3.292, 0.97, 18.907], [9.592, 4.546, 22.745], [4.86, 8.178, 15.059], [4.31, 4.713, 15.353], [9.908, 2.798, 20.93], [6.079, 9.781, 17.106], [4.42, 2.663, 13.41], [8.443, 9.794, 22.321], [9.913, 9.799, 20.932], [4.66, 2.794, 20.932], [7.468, 9.566, 18.573], [3.493, 2.666, 17.18], [7.186, 6.296, 20.736], [9.911, 6.296, 20.926], [1.17, 8.099, 19.041], [4.692, 4.346, 17.248], [5.597, 6.228, 17.269], [9.765, 4.414, 17.469], [8.442, 2.796, 22.323], [4.661, 9.793, 20.93], [7.187, 9.79, 20.739], [7.151, 4.548, 22.692], [1.901, 8.044, 22.689], [4.765, 1.006, 17.492], [1.937, 6.292, 20.733], [3.267, 4.419, 13.792], [3.189, 4.693, 18.606], [4.661, 6.293, 20.93], [0.525, 1.049, 21.222], [5.929, 4.453, 19.092], [1.247, 10.393, 16.641], [8.832, 2.595, 17.502], [1.887, 9.974, 18.563], [2.098, 2.8, 18.582], [9.593, 8.044, 22.742], [0.767, 2.991, 17.054], [0.528, 8.045, 21.217], [5.779, 8.043, 21.223], [3.192, 6.293, 22.318], [3.191, 2.795, 22.321], [4.341, 8.043, 22.746], [7.21, 6.221, 18.597], [3.192, 9.792, 22.32], [7.185, 2.794, 20.74], [7.148, 1.044, 22.692], [4.96, 8.079, 17.058], [2.914, 0.395, 13.462], [7.189, 6.093, 14.521], [8.728, 5.897, 10.887], [4.178, 0.823, 15.491], [5.943, 7.278, 13.503], [0.195, 3.448, 14.061], [5.859, 8.02, 19.077], [10.046, 1.76, 14.822], [6.578, 2.51, 12.913], [2.11, 6.87, 12.175], [2.694, 9.407, 15.204]]}, "notes_on_the_results": {"known_limit": "Where our DFT code holds a lanthanide's 4f shell in the core, it uses pslibrary's PAW files with an added f projector. That projector was set by agreement with VASP, so a repeat in VASP isn't wholly independent. "}, "run_times": ["melt and quench of 2 cells with the learned potential PET-MAD, 64 runs (155 atoms): 1,913 to 5,503 s each on 4 vCPUs (AMD EPYC, Intel Xeon).", "r²SCAN relaxation in our DFT code, 128 runs (155 atoms): 96 to 713 s each on 16 vCPUs (AMD EPYC, Intel Xeon).", "HSE06 single point in our DFT code, 4 runs (155 atoms): 552 to 812 s each on 16 vCPUs (AMD EPYC)."]}